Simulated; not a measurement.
{"formula": "CsIrWO6", "space_group": "Imma", "property": "magnetic ground state among collinear orders", "method": {"name": "r²SCAN", "program": "The DFT code, and the DFT code for spin–orbit coupling, in r²SCAN's locally collinear form", "known_error": "On oxides and halides that come out as metals without a U in our tests, it told rightly whether a magnet has a net moment or is an antiferromagnet in 25 of 44, and gave moments to 32 of 38 that have no magnetic order. Its competing phases and elements may have used any of our builds. Put on one zero, their energies agreed within 0.13 meV per atom in nine of ten, but about one magnetic run in fifty ended in another state."}, "notes": ["The moments are spins alone, and a site's is that within a sphere whose radius is about 0.4 of its atom's shortest bond. That holds only a third to three quarters of a 4d or 5d ion's spin.", "A label such as O3 counts that element's sites, in the structure's order.", "The values with spin–orbit coupling rest on a further run, with no atom moved and the spins started along c. All the others leave it out.", "The ground state's two gaps alone don't show whether spin–orbit coupling has inverted the bands.", "Without a U, r²SCAN can turn an insulating oxide or halide with moments into a metal.", "The magnetic orders were compared without spin–orbit coupling, which is strong on Ir, and can change which is lowest.", "r²SCAN can give a metal moments that are too large, or that the real one lacks, and can choose the wrong order."], "caution": "Some of these results are doubtful; see the notes after them.", "structure": {"cell": {"a": 7.124, "b": 7.305, "c": 10.282}, "sites": [["Cs", "4e", 0, 0.25, 0.6236], ["Ir", "4c", 0.25, 0.25, 0.25], ["W", "4a", 0, 0, 0], ["O", "4e", 0, 0.25, 0.3196], ["O", "4e", 0, 0.25, 0.9381], ["O", "16j", 0.1891, 0.0622, 0.1218]], "relaxed_in": "r²SCAN", "starting_structure": "a calculated one from the Alexandria database"}, "values": {"magnetic_order": "antiferromagnetic", "kind_of_order_is_decided_in_this_method": true, "net_moment_μB_per_formula_unit": 0.0, "site_moments_μB": {"Ir": [0.66, -0.66], "O3": [0.07, -0.07]}, "with_spin_orbit": {"sizes_of_spin_moments_μB": {"Ir": 0.49}, "net_spin_moment_μB_per_formula_unit": 0.19}, "without_it_on_the_same_k_points": {"sizes_of_spin_moments_μB": {"Ir": 0.67}, "net_spin_moment_μB_per_formula_unit": 0.0}, "list_of_orders": [{"order": "the ground state's order (spins opposed in all of the Ir–Ir pairs at 3.57 Å, all at 6.31 Å and none at 7.30 Å)", "energy_meV_per_magnetic_atom": -11.9}, {"order": "spins opposed in all of the Ir–Ir pairs at 3.57 Å, none at 6.31 Å and none at 7.30 Å", "energy_meV_per_magnetic_atom": -3.1}, {"order": "parallel spins", "energy_meV_per_magnetic_atom": 0}, {"order": "spins opposed in none of the Ir–Ir pairs at 3.57 Å, half at 6.31 Å and all at 7.30 Å (0.5 μB on Ir)", "energy_meV_per_magnetic_atom": 6.2}]}, "ground_state": {"method": "r²SCAN", "program": "The DFT code, and the DFT code for spin–orbit coupling, in r²SCAN's locally collinear form", "energy_above_hull_meV_per_atom": 38}, "notes_on_the_results": {"notes": ["By their coarse meshes of k-points, the list's energies can be several meV off.", "Spins are opposed in all of the Ir–Ir pairs at 3.56 Å. The spins form alternating (101) layers, 2.9 Å apart.", "This is the lowest state found from 13 collinear starts. The list's distances and energies, per Ir, are from rougher runs with fewer k-points, on the structure relaxed from parallel spins. With the two compared states relaxed and with the full k-points, this state lies 19.0 meV per Ir below parallel spins. The list leaves out further states, from +9.7 up.", "The run with the coupling has a gap of 0.06 eV, and the ground state has none without it, where one under 0.05 eV counts as none. The run with the coupling was started afresh, and also from larger moments. The starts ended within 0.1 meV per atom of each other, and the first is given.", "With spin–orbit coupling, Ir's spin density can point many ways within each atom, and r²SCAN has no unique form for that. The run with it takes the locally collinear form, which follows the spin's direction at each point. The gap and Ir's spin can depend strongly on that choice, and on the code. The projected form, which is the DFT code's default and takes only the spin along one axis, tends to give narrower gaps, and the multicollinear form wider ones. None is known to be the most accurate.", "The integral of the spin density's size, whatever its direction, is 1.16 μB per formula unit with the coupling and 1.44 without it."]}}